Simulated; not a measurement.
{"material": "amorphous SiO₂/largely crystalline HfO₂ with an oxide layer of 50% B and 50% In", "family": "dipole layers between amorphous silica and largely crystalline hafnia", "design": {"dopant": "B", "codopant": "In", "share": 50}, "added_cations_1e14_per_cm2": {"B": 3.63, "In": 3.63}, "method": "Learned potentials made this structure. NEP89 quenched the two films, and PET-MAD relaxed them, and then, with every mass set to 25 u, melted the middle of the stack at 5000 K, held it at 3200 K for 4.5 ps, cooled it to 1400 K in 9 ps and then to 100 K, and relaxed it. r²SCAN in our DFT code at 500 eV (PAW, Γ point, dipole correction) then relaxed it for up to 12 steps, towards 0.12 eV/Å. Atoms tagged 0 stayed where the potentials put them, and those tagged 2 moved as one body. The undoped stacks' and crystalline oxides' values were calculated beforehand in our DFT code, with the same PAW files. A threshold shift is the vacuum step of a blank, which is the same stack with a layer of HfO₂, less this stack's.", "check_against_measurements": {"summary": "This method missed its check against measured shifts twice. At first, against the stack with no layer, only three of La, Al, Y, Mg and Sc had the right sign, where four were asked. The blank was brought in after that, and Ti, Ta, Sr and three lanthanides were tried, the last with Y standing in for them in the melt. Differences between layers were then 0.32 V off (root mean square), where 0.25 was allowed and predicting no change gives 0.44. Against the blank, ten of the 11 shifts were too negative, and two of the three measured as positive weren't reproduced. The most negative shift was about twice the largest reported for it, and for the four new elements with negative measured shifts, differences were no better than predicting none. So the check supports a large change's direction, and not its size. Most measured doses are unknown, and two values are inferred from abstracts. The other elements, and the gap, thickness and energy, are unchecked.", "properties": {"threshold shift": {"bar": "missed, with differences between layers 0.32 V off, where 0.25 was allowed and predicting no change gives 0.44, and two of three measured positive shifts not reproduced", "least_change_taken_as_resolved": "0.75 V"}}}, "limits": "There is no silicon channel, gate metal or fixed charge, and the layer was put at the interface by hand. The potentials have no explicit long-range electrostatics. PET-MAD's energies favour large dipoles more than r²SCAN's do, so it probably exaggerates differences between layers. The slab's free faces can set its gap. The melt's height is fixed by an assumed volume for each oxide, which the added thickness mostly repeats.", "zero_of_the_shifts": "The blank only adds HfO₂ to HfO₂, which should shift nothing, yet its vacuum step lies 0.26 ± 0.05 V from that of the stack with no layer, for an unknown cause. So the zero of these shifts is unsure by about that much, and those from the blank were mostly more negative than the measured ones. This layer's mean shift is negative from the blank and positive from the stack with no layer, so the calculation doesn't show which way it moves a threshold.", "cells": 126, "threshold_shift_V": {"mean": -0.071, "standard_error": 0.074}, "added_thickness_angstrom": {"mean": 2.265, "standard_error": 0.021}, "slab_gap_r2SCAN_plus_HSE06_opening_eV": {"mean": 4.357, "standard_error": 0.049}, "energy_per_cation_from_crystalline_oxide_eV": {"mean": 0.216, "standard_error": 0.032}, "single_cells_shifts_V": [0.72, -1.29, 0.11, -1.43, 0.35, -0.84, -1.41, 0.56, 1.07, 0.32, -0.57, -1.5, 1.27, -0.13, -1.67, 0.37, -1.57, 0.12, 1.48, -0.8, -1.73, 0.22, 0.3, -0.17, -1.59, 0.82, -0.57, -0.11, 0.02, 0.86, 0.34, 0.07, -0.2, 0.54, 1.49, -0.34, 0.39, -1.44, -0.59, -1.21, -0.08, 0.78, -1.9, -0.36, -1.42, 0.48, -0.85, 2.88, 1.53, 0.18, -0.39, 1.12, 0.46, 0.52, 0.05, 0.58, -0.32, -0.5, -0.3, 1.88, 0.94, 0.42, -0.06, 0.05, 0.1, 0.29, 0.07, 0.17, -0.35, -0.08, -0.47, 0.64, 0.74, 0.48, -1.45, -0.55, 0.01, -0.96, 0.28, -0.42, -0.91, 0.68, -1.48, 0.27, -0.71, 0.25, 0.01, -0.04, 0.09, -0.38, 0.38, 0.0, 0.16, -0.21, -0.42, 0.35, -1.39, -1.5, -0.33, -0.25, 0.27, 0.3, 0.29, 0.27, -1.15, 0.43, -0.43, 0.23, -0.27, -0.96, -1.24, 0.34, 0.37, 0.35, -0.79, 0.53, 0.4, -0.74, 1.79, 0.36, -0.55, -0.18, -0.6, -0.07, 0.05, 1.1], "report": "Means over 126 cells, each ± its standard error. Learned potentials melted, quenched and relaxed them, and r²SCAN relaxed their middles further.\nLeft out: 2 because the gap was under 0.2 eV.\nThreshold shift from the blank: −0.07 ± 0.07 V. Single cells scatter by 0.83 V, with quartiles of −0.55, +0.03 and +0.37 V.\nThat is a dipole of −0.03 ± 0.03 D for each added cation, counted positive where the hafnia's side is positive.\nFrom the stack with no layer, the shift would be +0.19 ± 0.08 V. The check against measurements didn't settle which zero is better. The two zeros give opposite signs here.\nFormal ionic charges on the same atoms, with no electronic screening, would give −0.19 ± 0.28 V from the blank.\nIn 4 of the cells, HSE06 at fixed atoms moves the shift by −0.02 ± 0.02 V. That isn't included.\nNo measured shift was compared for B.\nNo measured shift was compared for In.\nB: effective coordination number 3.0, with B–O bonds of 1.38 Å. Of its oxygens, 25% also bind Si and 59% Hf. Its depths have a standard deviation of 1.8 Å.\nIn: effective coordination number 4.6, with In–O bonds of 2.11 Å. Of its oxygens, 33% also bind Si and 62% Hf. Its depths have a standard deviation of 1.8 Å.\nAgainst the stack with no layer, Si–O–Si bridges change by −1.0 ± 0.2 a cell, and oxygens on just one Si by +2.0 ± 0.4. Against the blank, whose HfO₂ itself opens about two bridges, they change by +1.1 ± 0.2 and −2.1 ± 0.4.\nThickness added to the stack with no layer: +2.26 ± 0.02 Å. The melt was held 2.28 Å taller, by an assumed 31.4 Å³ for each added cation with its oxygen, so this thickness mostly repeats an input.\nGap of the whole slab: 4.36 ± 0.05 eV, against 5.09 in the blank. It is r²SCAN's mean of 3.28 eV, plus the 1.08 eV that HSE06 adds in 4 of the cells.\nIn r²SCAN the highest filled state lies 95% on O, with 35% in the two unmelted outer layers. In r²SCAN the lowest empty state lies 52% on O, 34% on In, 10% on Hf, with 7% in the two unmelted outer layers. A state's shares are as our DFT code divides it among the atoms, and another division would give other shares.\nEnergy to take in a cation from B₂O₃ (space group 152, relaxed in r²SCAN in VASP) and In₂O₃ (space group 206, relaxed in r²SCAN in VASP): +0.22 ± 0.03 eV. It includes what the fast quench leaves in the glass.\nr²SCAN's root mean square force on the melted atoms was 0.17 eV/Å before it relaxed them. The largest force left in a cell has a median of 0.10 eV/Å, and is at most 1.47.", "run_times": ["melt and quench of 2 cells with the learned potential PET-MAD, 64 runs (164 atoms): 2,041 to 6,182 s each on 4 vCPUs (AMD EPYC, Intel Xeon).", "r²SCAN relaxation in our DFT code, 128 runs (164 atoms): 115 to 1,090 s each on 16 vCPUs (AMD EPYC, Intel Xeon).", "HSE06 single point in our DFT code, 4 runs (164 atoms): 442 to 849 s each on 16 vCPUs (AMD EPYC, Intel Xeon)."]}